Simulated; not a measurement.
{"formula": "LiSr2LaTe4", "space_group": "P2/m", "property": "electric field gradients and quadrupole couplings", "method": {"name": "r²SCAN+rVV10", "program": "dft", "known_error": "In our tests on 74 crystals, 83 quadrupole couplings of various elements lay typically 10% from the measured ones, and within 25% four times in five, though small ones can be far off."}, "notes": ["The gradients are for atoms at rest. Vzz is the tensor's principal value of largest size. A coupling is the size of eQVzz/h, for the isotope's tabulated quadrupole moment Q (Stone, IAEA, INDC(NDS)-0833, 2021). A site's number counts its element's sites in the structure's order.", "Spin–orbit coupling is left out, which can move the gradients at and beside Te. In our tests it moved some heavy elements' by next to nothing, and Bi's in Bi₂Se₃ by over half.", "The remaining notes are on the crystal's structure and ground state.", "The gap in r²SCAN+rVV10 is typically 20 to 30% too narrow, by our tests.", "With spin–orbit coupling a gap in r²SCAN+rVV10 is usually too narrow, so it needn't be nearer the real one than the gap without."], "caution": "Some of these results are doubtful; see the notes after them.", "values": {"sites": {"Li": {"Vzz_1e21_V_per_m2": 0.019, "asymmetry": 0.38, "isotope": "7Li", "quadrupole_coupling_size_MHz": 0.018, "highest_NQR_line_MHz": 0.009}, "Sr1": {"Vzz_1e21_V_per_m2": -1.94, "asymmetry": 0.09, "isotope": "87Sr", "quadrupole_coupling_size_MHz": 14.3, "highest_NQR_line_MHz": 2.38}, "Sr2": {"Vzz_1e21_V_per_m2": 1.21, "asymmetry": 0.31, "isotope": "87Sr", "quadrupole_coupling_size_MHz": 8.92, "highest_NQR_line_MHz": 1.47}, "La": {"Vzz_1e21_V_per_m2": -5.07, "asymmetry": 0.22, "Vzz_axis": "towards a neighbouring Te", "isotope": "139La", "quadrupole_coupling_size_MHz": 25.2, "highest_NQR_line_MHz": 5.38}, "Te1": {"Vzz_1e21_V_per_m2": -2.9, "asymmetry": 0.26}, "Te2": {"Vzz_1e21_V_per_m2": -0.95, "asymmetry": 0.88}}}, "structure": {"cell": {"a": 7.91, "b": 4.638, "c": 7.97, "beta": 109.07}, "sites": [["Li", "1a", 0, 0, 0], ["Sr", "1f", 0, 0.5, 0.5], ["Sr", "1g", 0.5, 0, 0.5], ["La", "1e", 0.5, 0.5, 0], ["Te", "2m", 0.2485, 0, 0.7626], ["Te", "2n", 0.2445, 0.5, 0.2368]], "relaxed_in": "r²SCAN+rVV10", "starting_structure": "a calculated one from the Alexandria database"}, "ground_state": {"method": "r²SCAN+rVV10", "program": "dft", "energy_above_hull_meV_per_atom": 47, "magnetic_order": "none"}, "notes_on_the_results": {"notes": ["Where the asymmetry is near 1, Vzz's sign and axis say little."]}, "run_times": {"this_property": ["r²SCAN+rVV10 single point with electric field gradients (8 atoms, 128 k-points): 42 s on 4 vCPUs (Intel Xeon)."]}}